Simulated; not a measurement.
{"film": "amorphous In–Ga–Zn oxide (In:Ga:Zn = 5:1:6)", "defect": "one added H", "method": "Plane-wave PAW DFT in VASP 6.6.1, with the potentials In_d, Ga_d_GW, Zn, O and H, at 450 eV, in a periodic amorphous cell of about 72 metal atoms, made self-consistent at the one k-point (¼, ¼, ¼). Each run begins with a rough one in PBEsol, which in a charged cell gives a BRMIX warning, as it starts from neutral atoms. Every run is a single point at a structure that r²SCAN relaxed in our DFT code, in a cell that a learned potential had quenched. A defect's structure is a minimum from a search about one site. It needn't be the lowest there, nor its charge the stable one. The cell has one defect for about 100 O, and a uniform background cancels any charge. Its O are matched to the perfect film's by the least movement, which also names any vacant site, and a distance from the defect is from the nearest of that site and its H. r²SCAN and LAK are meta-GGAs, and HSE06 is a screened hybrid. A quadrupole coupling, as NMR sees it, is C_Q = eQV_zz/h, where V_zz is the largest principal value in size of the electric field gradient at the nucleus, with the atoms at rest and no spin. η is that tensor's asymmetry, from 0 to 1, and near 1 the sign of C_Q means little. Q is 2.85783 for ²H, −25.58 for ¹⁷O, 772 for ¹¹⁵In, 107 for ⁷¹Ga and 122 for ⁶⁷Zn, in mb (Pyykkö, Mol. Phys. 116, 1328, 2018), the last good to 8%. The cores are frozen, so their polarisation is left out. The atoms described are any H, any hydroxyl's O, the nearest metal to any H on metal and, where electrons are trapped, the nearby metal or pair of metals whose spheres gain most s electrons in r²SCAN. Beside an H, those must also match the metals that hold the electrons in our DFT code. If that leaves no O or no metal, the most changed one is added, which is that within 4 Å whose 1s level the defect moves most, up or down. In, Ga and Zn count as bonded to O within 2.65, 2.35 and 2.5 Å, and to H within 2.45, 2.2 and 2.25, and H to O within 1.3.", "film's_making": "The film is modelled by 7 cubic, periodic and stoichiometric cells of 162 atoms, with no surface and no hydrogen of their own. A learned potential cooled each from a melt, at 10 K/ps from 1,900 to 700 K, at no pressure. 1 more of this film's cells was dropped for beginning to crystallise. r²SCAN relaxed the cells to zero pressure, though a cube keeps a shear stress of about 1 GPa, and aged them: it put a vacancy (neutral, and +2) or a proton at each O, or a hydride beside each metal atom, relaxed, undid that and relaxed again, and kept any form that was over 0.04 eV lower with no O–O or metal–metal bond. A wider search can still find lower ones. A sputtered or ALD film isn't made so, and its structure may differ.", "known_errors": "Against PySCF's r²SCAN with all electrons in 11 small molecules, the gradients at In, Ga and Zn were on average 10 to 12% too small with the usual potentials, and 2 to 4% with semicore ones, which free the next s and p shells. With either they were about 4% too small at O, and 3% too large at H. In four cells of amorphous InGaZnO₄, semicore potentials raised In's by 10%, Ga's by 9% and Zn's by 4%. No value here is corrected for that. In five defects' cells with the usual potentials, a cutoff of 600 eV or four k-points moved an element's in r²SCAN by under 1% on average. No larger cell was tried, and no second code has repeated a film.", "lab_check": "Against seven measured couplings of Zn, Ga and O in crystalline oxides and hydroxides, r²SCAN's median miss was 20%, which misses our bar of 15%, LAK's 20% and HSE06's 18%. r²SCAN's were 20 to 26% too small at three Ga, 43% at the one Zn, and up to 17% too large at three O. With semicore potentials, which we tried afterwards, its median miss was 18%. We found none at In or H, or in a film.", "series": "Quadrupole couplings: added H atoms in amorphous In–Ga–Zn oxide (In:Ga:Zn = 5:1:6)", "cell": {"name": "cell 1, site 138", "atoms_with_no_defect": "In30 Ga6 Zn36 O90", "side_Å": 12.66, "film's_density_g/cm³": 6.14}, "charge": "−1", "hydrogen_is": "a hydroxyl", "atoms_within_4_Å_of_the_defect_or_described_below,_by_their_numbers_in_this_cell,_xyz_in_Å": "H 162: 0.00 0.00 0.00; O 93: -0.21 0.66 -0.70; O 142: 0.90 -1.09 1.14; In 14: 1.29 2.26 -0.04; Zn 38: -1.40 1.17 1.87; In 2: -0.73 -1.60 -2.01; O 90: -1.62 -2.13 -0.14; Zn 37: -2.05 1.52 -0.87; O 123: 2.60 0.78 -0.76; In 1: 2.53 -1.28 -0.27; O 106: 0.06 2.35 1.63; O 84: -2.84 0.66 0.73; In 26: -0.71 -2.49 1.71; O 152: 1.26 -2.30 -1.77; Zn 47: 1.28 -0.48 2.95; Zn 39: -3.30 -1.25 0.04; O 138: -1.06 3.13 -1.41; O 88: -0.41 -1.47 3.58; Zn 53: -1.82 -0.06 -3.77", "about_this_form": ["This form is a minimum in r²SCAN, but not in HSE06. Relaxing it in HSE06 in our DFT code led to another structure, with a move of 1.0 Å and a formation energy about 0.3 eV lower. All values here, HSE06's included, are at r²SCAN's structure.", "In r²SCAN this form's highest filled level lies over the conduction edge or within 0.3 eV of it, so in a larger cell the band may take its electrons.", "Its H is bonded as at charge +1, and metals nearby trap the two further electrons. Except in Ga-rich films with no In, such forms nearly always lie over their site's form at +1 in HSE06, even with the Fermi level at the conduction edge."], "nuclei": [{"nucleus": "²H of atom 162", "is": "a hydroxyl's H", "neighbours_(and_how_many_O_each_metal_has)": "nearest O at 0.988 and 1.82 Å; its O has Zn at 2.03 Å (4 O), In at 2.29 Å (5 O)", "C_Q_MHz": {"r²SCAN": 0.225, "LAK": 0.223, "HSE06": 0.226}, "η": {"r²SCAN": 0.02, "LAK": 0.02, "HSE06": 0.01}}, {"nucleus": "¹⁷O of atom 93", "is": "a hydroxyl's O", "neighbours_(and_how_many_O_each_metal_has)": "Zn at 2.03 Å (4 O), In at 2.29 Å (5 O); H at 0.988 Å", "from_the_defect_Å": 0.99, "in_the_perfect_film": "Zn at 1.92 Å (4 O), Zn at 2.00 Å (4 O), In at 2.04 Å (4 O)", "moved_from_there_Å": 2.78, "in_the_perfect_film_in_r²SCAN": {"C_Q_MHz": -2.35, "η": 0.93}, "C_Q_MHz": {"r²SCAN": -5.39, "LAK": -5.71, "HSE06": -5.45}, "η": {"r²SCAN": 0.52, "LAK": 0.46, "HSE06": 0.55}}, {"nucleus": "¹¹⁵In of atom 2", "is": "a metal with a share of the trapped electrons", "neighbours": "O at 2.12, 2.13 and 2.28 Å; nearest metal Zn at 2.59 Å", "from_the_defect_Å": 2.67, "in_the_perfect_film": "O at 2.03, 2.04, 2.05 and 2.08 Å; nearest metal Zn at 3.14 Å", "moved_from_there_Å": 0.5, "s_electrons_gained_in_r²SCAN": 0.12, "in_the_perfect_film_in_r²SCAN": {"C_Q_MHz": 293, "η": 0.74}, "C_Q_MHz": {"r²SCAN": -326, "LAK": -341, "HSE06": -349}, "η": {"r²SCAN": 0.79, "LAK": 0.74, "HSE06": 0.77}}, {"nucleus": "⁶⁷Zn of atom 53", "is": "a metal with a share of the trapped electrons", "neighbours": "O at 1.93, 2.03 and 2.08 Å; nearest metal In at 2.59 Å", "from_the_defect_Å": 4.19, "in_the_perfect_film": "O at 1.92, 1.96, 1.97 and 2.01 Å; nearest metal Zn at 3.00 Å", "moved_from_there_Å": 0.42, "s_electrons_gained_in_r²SCAN": 0.07, "in_the_perfect_film_in_r²SCAN": {"C_Q_MHz": 16.9, "η": 0.35}, "C_Q_MHz": {"r²SCAN": 12.7, "LAK": 13.4, "HSE06": 13.5}, "η": {"r²SCAN": 0.81, "LAK": 0.79, "HSE06": 0.82}}], "other_atoms_within_4_Å": {"columns": "the atom (and its neighbours), its distance from the defect in Å, C_Q in MHz in the perfect film in r²SCAN, the same here in r²SCAN, LAK and HSE06, and η here in r²SCAN", "rows": ["O 142 (In2Zn) 1.82 3.43 3.09 2.93 -3.30 0.98", "In 14 (5 O) 2.60 -238 279 277 292 0.90", "Zn 38 (3 O) 2.61 50.1 52.7 53.7 53.3 0.19", "O 90 (In2Zn) 2.68 3.85 5.06 4.72 5.31 0.39", "Zn 37 (4 O) 2.70 -7.7 39.8 40.5 39.8 0.14", "O 123 (In4) 2.82 3.68 2.19 2.02 2.30 0.72", "In 1 (6 O) 2.85 -151 -188 -188 -199 0.59", "O 106 (In2Zn) 2.86 4.45 4.62 4.29 4.86 0.31", "O 84 (Zn4) 3.01 -2.80 -2.59 -2.48 -2.66 0.28", "In 26 (5 O) 3.10 179 175 172 188 0.14", "O 152 (In3Zn) 3.16 -2.11 -1.71 -1.55 1.76 0.96", "Zn 47 (4 O) 3.26 -23.3 -21.8 -22.1 -22.9 0.25", "Zn 39 (4 O, was 5 O) 3.53 -20.3 -21.2 -21.6 -22.1 0.28", "O 138 (GaZn2, was InGaZn) 3.59 4.95 3.90 3.78 3.99 0.66", "O 88 (In2Zn2) 3.90 -2.67 -2.53 -2.36 -2.75 0.67"]}, "run_times": ["r²SCAN ground state, with core levels and field gradients, in VASP, 2 runs (162 to 163 atoms): 621 to 756 s each on 16 vCPUs (AMD EPYC, Intel Xeon).", "LAK ground state, with core levels and field gradients, in VASP (163 atoms): 612 s on 16 vCPUs (Intel Xeon).", "HSE06 ground state, with core levels and field gradients, in VASP (163 atoms): 2,867 s on 16 vCPUs (Intel Xeon)."]}